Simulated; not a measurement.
{"formula": "YbAu4", "space_group": "I4/m", "property": "relaxed structure and formation energy", "method": {"name": "r²SCAN", "program": "our DFT code", "known_error": "On alloys and other crystals with few anions or none in our tests, it missed measured formation enthalpies by 0.05 eV per atom and volumes by 1.5% on average."}, "notes": ["A learned potential took the relaxation's first steps, and DFT finished it. No distortion of lower symmetry was looked for, except any that an order of spins or orbitals brings, so the crystal may be unstable against one.", "The values with spin–orbit coupling rest on a further run, with no atom moved and the spins started along c. All the others leave it out. In our tests on six compounds, our DFT code and VASP differed by 0.01 eV per atom on average in the coupling's effect on the formation energy.", "The hull is built from a list of measured and predicted phases of these elements, in the same method. Most of those were relaxed by a learned potential and then loosely by DFT, which in a few left the potential's cell as it was.", "In our tests the cohesive energies of 22 transition metals missed by 0.4 eV per atom on average, and a compound carries its elements' errors in proportion.", "The states at the Fermi level are averaged over about 0.1 eV.", "The formation energy is relative to fcc Yb and fcc Au.", "Our list of phases has no other structure of this formula, so none was compared.", "r²SCAN binds trivalent Yb too weakly, by about 0.6 eV for each Yb atom beyond its usual error, and divalent YbCl₂ by 0.4, in our tests against measurement. It also puts Yb's filled 4f levels too high, which narrows the gap of a compound of divalent Yb or closes it."], "caution": "Some of these results are doubtful; see the notes after them.", "structure": {"cell": {"a": 6.684, "c": 4.267}, "sites": [["Yb", "2a", 0, 0, 0], ["Au", "8h", 0.1981, 0.4064, 0]], "relaxed_in": "r²SCAN", "before_relaxation": {"source": "a measured one from the Crystallography Open Database", "space_group": "I4/m", "cell": {"a": 6.628, "c": 4.128}, "sites": [["Yb", "2a", 0, 0, 0], ["Au", "8h", 0.2, 0.4, 0]]}}, "values": {"formation_energy_eV_per_atom": -0.552, "energy_above_hull_meV_per_atom": 1, "cohesive_energy_eV_per_atom": 3.7, "band_gap_eV": 0.0, "states_at_fermi_level_per_eV_per_atom": 0.95, "unenhanced_sommerfeld_coefficient_mJ_per_K2_per_mol_of_atoms": 2.24, "density_g_per_cm3": 16.74, "volume_Å3_per_atom": 19.06, "magnetic_order": "antiferromagnetic", "kind_of_order_is_decided_in_this_method": true, "net_moment_μB_per_formula_unit": 0.0, "formation_energy_with_spin_orbit_eV_per_atom": -0.564, "band_gap_with_spin_orbit_eV": 0.0, "states_at_fermi_level_with_spin_orbit_per_eV_per_atom": 1.65, "dimensions_of_bonding": 3, "is_polar": false, "nearest_neighbours_Å": {"Au–Au": 2.93, "Yb–Au": 3.0}, "neighbours": {"Yb": "12 Au (8 at 3.00 and 4 at 3.02 Å) [cuboctahedron]", "Au": "9 Au at 2.93 to 3.07 Å and 3 Yb (2 at 3.00 and 1 at 3.02 Å) [cuboctahedron]"}, "lowest_mixture_of_other_formulas": [{"formula": "YbAu3", "space_group": "Pmmn", "share_of_atoms": 0.533, "formation_energy_eV_per_atom": -0.677, "structure_is_from": "the Materials Project"}, {"formula": "YbAu6", "space_group": "C2/c", "share_of_atoms": 0.467, "formation_energy_eV_per_atom": -0.413, "structure_is_by_analogy": true}], "energy_above_that_mixture_meV_per_atom": 1}, "measured": ["Measured at an unlisted temperature: a = 6.628 Å and c = 4.128 Å (Iandelli and Palenzona, Journal of the Less Common Metals, 1969; COD 1510541). The relaxed volume is 5.1% larger. In the measured cell, the relaxed fractional coordinates put every atom within 0.05 Å of its measured place.", "Measured: volume 18.13 Å³/atom (diffraction)."], "notes_on_the_results": {"notes": ["Its volume ends 5% larger than in the measured structure from which it began, which is beyond the usual error.", "The relaxed crystal is itself among the listed phases, one from the Materials Project, and the Materials Project or the COD lists a sample in its space group.", "DFT often gives a metal weak moments that the real one lacks, so this one's may not be real.", "Spin–orbit coupling's change in the states at the Fermi level is so large that it may come from a sharp peak in the density of states, and is then unreliable.", "Spin–orbit coupling takes its largest spin moment from 0.34 to 0.21 μB."]}, "run_times": {"relaxation_and_ground_state": ["Our DFT code, r²SCAN single point, 5 runs: from 17 s (5 atoms, 500 k-points, light settings) to 1.8 min (10 atoms, 250 k-points, spin-polarised, light settings) on 4 vCPUs (AMD EPYC), summing to 4.7 min.", "Our DFT code, r²SCAN single point, 5 runs (spin-polarised): from 32 s (10 atoms, 324 k-points, light settings) to 4.5 min (5 atoms, 1,440 k-points) on 16 vCPUs, summing to 10 min.", "Our DFT code, r²SCAN single point (10 atoms, 720 k-points, spin-polarised): 1.9 h on 32 vCPUs (Intel Xeon).", "Our DFT code, r²SCAN relaxation (5 atoms, 384 k-points, spin-polarised, 8 steps): 2.3 min on 16 vCPUs (AMD EPYC).", "Our DFT code, r²SCAN single point, with its SCF unconverged (10 atoms, 720 k-points, spin-polarised): 5.1 min on 16 vCPUs (AMD EPYC).", "Our DFT code, r²SCAN single point with band energies, with its SCF unconverged, 4 runs (10 atoms, 720 k-points, bands at 297 k-points, spin-polarised): 6.0 to 13 min each on 16 vCPUs (AMD EPYC), summing to 36 min.", "Our DFT code, r²SCAN single point with band energies, 2 runs (10 atoms, 720 k-points, bands at 297 k-points, spin-polarised): 76 min to 2.1 h each on 32 vCPUs.", "Our DFT code, r²SCAN single point with density of states, with its SCF unconverged (10 atoms, 126 k-points, 1,008-point k-mesh for the density of states, spin-polarised): 18 min on 16 vCPUs (AMD EPYC).", "Our DFT code, r²SCAN single point with density of states (10 atoms, 126 k-points, 1,008-point k-mesh for the density of states, spin-polarised): 21 min on 16 vCPUs (AMD EPYC).", "Our DFT code, r²SCAN+SOC single point with density of states (10 atoms, 126 k-points, 1,008-point k-mesh for the density of states): 16 min on 16 vCPUs (AMD EPYC).", "Together these used 199 vCPU-hours."]}}